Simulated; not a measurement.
{"formula": "Zr4PtSi", "space_group": "P4/mcc", "property": "orbital make-up of the electronic states", "method": {"name": "r²SCAN, with Löwdin's projections of the states", "program": "our DFT code", "known_error": "In our tests on 61 crystals, our DFT code and VASP agreed within 0.05 eV on a centre and 1 point on a share nine times in ten, but another choice of orbitals often changes a share by 10 to 60% of itself, and typically moves a centre by 0.1 eV, or by 0.3 for an early metal's d and 0.7 for a metal's p."}, "notes": ["Our DFT code projects the states on free atoms' orbitals, made orthogonal by Löwdin's method, and our own script averages over energy, so counts and shares are approximate.", "A shell's centre is the mean energy of the middle 80% of its filled states, over all its element's atoms, and its marks are the means around their 10% and 90% points. Its count includes its share of the bonds, so a formally empty shell has one too.", "Energies are from the Fermi level, and states are counted down to −12 eV, or −17 for Zr 4d and Si 3p. A shell may have gaps between its marks, so its centre is a mean and needn't be a level. Weight in a distant band can pull a mark far out, and the centre too.", "Densities of states are of both spins, and are converged to about 5%, except beside narrow peaks and in dips. Those at the Fermi level are averaged over about 0.1 eV, so beside a steep edge they take in its tail.", "The rest of the states lies in shells that aren't named, such as most elements' outer s, or in no orbital, as between the atoms. Most metals' empty p shells aren't projected on, so their neighbours' counts and shares take in part of that weight.", "These states are calculated without spin–orbit coupling, which would split Pt 5d."], "caution": "The crystal's structure or ground state is in some doubt; see the notes after the results.", "structure": {"cell": {"a": 6.646, "c": 5.415}, "sites": [["Zr", "8m", 0.1617, 0.3435, 0], ["Pt", "2a", 0, 0, 0.25], ["Si", "2c", 0.5, 0.5, 0.25]], "relaxed_in": "r²SCAN", "starting_structure": "a calculated one from the Alexandria database"}, "values": {"filled_shells": {"Zr 4d": {"electrons_per_atom": 3.1, "centre_eV": -1.62, "lower_mark_eV": -4.7, "upper_mark_eV": -0.3}, "Pt 5d": {"electrons_per_atom": 8.8, "centre_eV": -4.19, "lower_mark_eV": -5.4, "upper_mark_eV": -2.4}, "Si 3p": {"electrons_per_atom": 3.0, "centre_eV": -2.95, "lower_mark_eV": -5.9, "upper_mark_eV": -1.1}}, "states_at_the_fermi_level_per_eV_per_atom": 0.64, "mean_states_per_eV_per_atom_in_ranges_from_the_fermi_level": {"−1.5 to 0 eV": 1.0, "−0.3 to 0 eV": 0.61, "0 to 0.3 eV": 0.96, "0 to 1.5 eV": 0.78}, "shares_at_the_fermi_level_percent": {"Zr 4d": 80, "Pt 5d": 3, "Si 3p": 3, "the rest": 14}, "states_at_the_fermi_level_per_eV_per_atom_of_its_element": {"Zr 4d": 0.76, "Pt 5d": 0.13, "Si 3p": 0.12}}, "ground_state": {"method": "r²SCAN", "program": "our DFT code", "energy_above_hull_meV_per_atom": 31, "magnetic_order": "antiferromagnetic"}, "notes_on_the_results": {"notes": ["Within 1.5 eV of the Fermi level the density of states, per eV and atom and averaged over about 0.1 eV, is highest (1.58) at −0.45 eV. It stays above half of that from −1.13 to −0.23 eV. Within 1.5 eV of the Fermi level it is lowest (0.56) at −1.25 eV.", "The remaining notes are on the crystal's structure and ground state.", "Each spin is spread over several atoms or lies between them. The spin density's absolute value adds up to 0.85 μB per formula unit, and the moments within atomic spheres, without their signs, to 0.39. The state that counts as parallel spins has a net moment of 0.27 μB per formula unit. DFT often gives a metal weak moments that the real one lacks, so this one's may not be real.", "A further run with spin–orbit coupling ended with markedly other moments than the ground state's, which may or may not be the coupling's doing."]}, "run_times": {"this_property": ["Our DFT code, r²SCAN single point with density of states (24 atoms, 112 k-points, 588-point k-mesh for the density of states, spin-polarised): 5.7 min on 4 vCPUs (Intel Xeon)."]}}